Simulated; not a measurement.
{"formula": "KH2PO4", "space_group": "Fdd2", "property": "relaxed structure and formation energy", "method": {"name": "r²SCAN", "program": "dft", "known_error": "On oxides and halides in our tests, it missed measured formation enthalpies by 0.07 eV per atom and volumes by 1% on average. Its competing phases and elements may have used one too. Put on one zero, their energies agreed within 0.13 meV per atom in nine of ten, but about one magnetic run in fifty ended in another state."}, "notes": ["A learned potential took the relaxation's first steps, and DFT finished it. No distortion of lower symmetry was looked for, except any that an order of spins or orbitals brings, so the crystal may be unstable against one.", "The hull is built from a list of measured and predicted phases of these elements, in the same method. Most of those were relaxed by a learned potential and then loosely by DFT, which in a few left the potential's cell as it was.", "The formation energy leaves out zero-point energy, which matters with so much hydrogen.", "A label such as O1 counts that element's sites, in the structure's order.", "The gap in r²SCAN is typically 20 to 30% too narrow, by our tests."], "structure": {"cell": {"a": 10.597, "b": 10.522, "c": 6.948}, "sites": [["K", "8a", 0, 0, 0], ["H", "16b", 0.0351, 0.184, 0.6171], ["P", "8a", 0, 0, 0.4805], ["O", "16b", 0.034, 0.3851, 0.1184], ["O", "16b", 0.1161, 0.0343, 0.3652]], "relaxed_in": "r²SCAN", "before_relaxation": {"source": "a measured one from the Crystallography Open Database", "space_group": "Fdd2", "cell": {"a": 10.44, "b": 10.53, "c": 6.9}, "sites": [["K", "8a", 0, 0, 0], ["H", "16b", 0.0375, 0.188, 0.6215], ["P", "8a", 0, 0, 0.488], ["O", "16b", 0.0345, 0.384, 0.119], ["O", "16b", 0.116, 0.0345, 0.3645]]}}, "values": {"formation_energy_eV_per_atom": -1.964, "energy_above_hull_meV_per_atom": 0, "cohesive_energy_eV_per_atom": 4.5, "band_gap_eV": 6.27, "gap_is_direct": true, "least_direct_gap_eV": 6.27, "density_g_per_cm3": 2.33, "volume_Å3_per_atom": 12.11, "magnetic_order": "none", "dimensions_of_bonding": 3, "is_polar": true, "nearest_neighbours_Å": {"H–O": 1.03, "P–O": 1.51, "K–O": 2.79}, "neighbours": {"K": "8 O at 2.79 to 2.94 Å", "H": "1 O at 1.03 Å, facing 1 O at 1.49 Å (O–H···O 179°)", "P": "4 O (2 at 1.51 and 2 at 1.58 Å)", "O1": "1 H at 1.03 Å, 1 P at 1.58 Å and 2 K at 2.85 and 2.94 Å", "O2": "1 H at 1.49 Å (bonded to another atom), 1 P at 1.51 Å and 2 K at 2.79 and 2.84 Å"}, "lowest_mixture_of_other_formulas": [{"formula": "K4(H2P2O7)2·H2O", "space_group": "C2/c", "share_of_atoms": 0.906, "formation_energy_eV_per_atom": -2.033, "structure_is_from": "the Materials Project"}, {"formula": "H2O", "space_group": "Cmc2_1", "share_of_atoms": 0.094, "formation_energy_eV_per_atom": -1.045, "structure_is_from": "the Materials Project"}], "energy_above_that_mixture_meV_per_atom": -23}, "measured": ["Measured at an unlisted temperature: a = 10.440 Å, b = 10.530 Å and c = 6.900 Å (Levy et al., Physical Review 93, 1120, 1954; COD 1008175). The relaxed volume is 2.1% larger. In the measured cell, the relaxed fractional coordinates put every atom within 0.06 Å of its measured place.", "The measured spontaneous polarisation is 5 μC/cm², along c, the saturation value (quoted by Levitskii et al., arXiv:cond-mat/0008314, 2000). In this crystal's measurements the axes have been renamed where needed, so that a, b and c should be those of about 10.44, 10.53 and 6.90 Å. The papers and the calculated cell may name them otherwise.", "Measured on KH2PO4 (I-42d): band gap 7.0 eV (298 K).", "Measured on KH2PO4 (I-42d): band gap 6.95 eV (298 K).", "Measured on KH2PO4 (I-42d): density 2.34 g/cm³ (single crystal).", "Measured on KH2PO4 (I-42d): density 2.34 g/cm³ (single crystal, 293 K).", "Measured on KH2PO4 (tetragonal, I-42d): density 2.338 g/cm³ (specific gravity).", "Measured on KH2PO4 (I-42d): formation enthalpy -1569 kJ/mol (298 K).", "Measured on KH2PO4 (I-42d): formation enthalpy -1568.3 kJ/mol (298 K).", "Measured: volume 11.85 Å³/atom (diffraction)."], "notes_on_the_results": {"notes": ["The formation energy is relative to bcc K, H₂ molecules, black P (measured enthalpies start from red P or else from white P, which lies higher) and O₂ molecules.", "Another structure of this formula, a measured one (COD 8100989) in space group P2_1, lies 3 meV per atom above the crystal, which counts as a tie, and has nearly the same volume.", "The relaxed crystal is itself among the listed phases, one from the Materials Project, and the Materials Project or the COD lists a sample in its space group.", "No moments survive from a start with parallel spins.", "The band gap is direct, at Γ. The valence bands are as high at a point near k = (0, 0.87, 0), to within 0.01 eV. Here k is in the reciprocal axes of the conventional cell."]}, "run_times": {"relaxation_and_ground_state": ["r²SCAN single point, 2 runs (16 atoms): 12 s (45 k-points, spin-polarised) and 15 s (6×6×6 k-mesh) on 4 vCPUs.", "r²SCAN relaxation (16 atoms, 45 k-points, 6 steps): 9 s on 4 vCPUs (AMD EPYC).", "r²SCAN single point with band energies, 3 runs (16 atoms, 45 k-points): from 6 s (bands at 16 k-points) to 11 s (bands at 58 k-points) on 4 vCPUs (AMD EPYC), summing to 23 s.", "Together these used 3.9 vCPU-minutes."]}}